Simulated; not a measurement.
{"formula": "KYGeCl6", "space_group": "P-31c", "property": "electric field gradients and quadrupole couplings", "method": {"name": "r²SCAN+rVV10", "program": "dft", "known_error": "In our tests on 74 crystals, 83 quadrupole couplings of various elements lay typically 10% from the measured ones, and within 25% four times in five, though small ones can be far off."}, "notes": ["The gradients are for atoms at rest. Vzz is the tensor's principal value of largest size. A coupling is the size of eQVzz/h, for the isotope's tabulated quadrupole moment Q (Stone, IAEA, INDC(NDS)-0833, 2021).", "The remaining notes are on the crystal's structure and ground state.", "The gap of a halide in r²SCAN+rVV10 is typically 25 to 35% too narrow, by our tests."], "caution": "Some of these results are doubtful; see the notes after them.", "structure": {"cell": {"a": 6.899, "c": 12.992}, "sites": [["K", "2b", 0, 0, 0], ["Y", "2c", "1/3", "2/3", 0.25], ["Ge", "2d", "2/3", "1/3", 0.25], ["Cl", "12i", 0.0023, 0.3701, 0.1348]], "relaxed_in": "r²SCAN+rVV10", "starting_structure": "a calculated one from the Alexandria database"}, "values": {"sites": {"K": {"Vzz_1e21_V_per_m2": -0.016, "asymmetry": 0.0, "isotope": "39K", "quadrupole_coupling_size_MHz": 0.023, "highest_NQR_line_MHz": 0.011}, "Y": {"Vzz_1e21_V_per_m2": 0.77, "asymmetry": 0.0}, "Ge": {"Vzz_1e21_V_per_m2": 0.139, "asymmetry": 0.0, "isotope": "73Ge", "quadrupole_coupling_size_MHz": 0.657, "highest_NQR_line_MHz": 0.109}, "Cl": {"Vzz_1e21_V_per_m2": -5.44, "asymmetry": 0.9, "Vzz_axis": "at 85° to its shortest bond (to Y)", "isotope": "35Cl", "quadrupole_coupling_size_MHz": 10.7, "highest_NQR_line_MHz": 6.05}}}, "ground_state": {"method": "r²SCAN+rVV10", "program": "dft", "energy_above_hull_meV_per_atom": 41, "magnetic_order": "none"}, "notes_on_the_results": {"notes": ["By Löwdin's projections, Cl's p orbital along the axis of Vzz holds 1.90 electrons, and the two across it 1.79 each on average. These counts move charge from anions to cations, so they compare only between sites with like neighbours, and to about 0.03 electron. In our tests an imbalance of under 0.2 electron followed the gradient poorly.", "Where the asymmetry is near 1, Vzz's sign and axis say little."]}, "run_times": {"this_property": ["r²SCAN+rVV10 single point with electric field gradients (18 atoms, 75 k-points): 34 s on 4 vCPUs (Intel Xeon).", "r²SCAN+rVV10 single point (18 atoms, 75 k-points): 35 s on 4 vCPUs (Intel Xeon).", "Together these used 4.6 vCPU-minutes."]}}